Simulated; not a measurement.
{"formula": "C20H13ClS", "space_group": "P-1", "property": "orbital make-up of the electronic states", "method": {"name": "r²SCAN+rVV10, with Löwdin's projections of the states", "program": "our DFT code", "known_error": "In our tests on 61 crystals, our DFT code and VASP agreed within 0.05 eV on a centre and 1 point on a share nine times in ten, but another choice of orbitals often changes a share by 10 to 60% of itself, and typically moves a centre by 0.1 eV, or by 0.3 for an early metal's d and 0.7 for a metal's p."}, "notes": ["Our DFT code projects the states on free atoms' orbitals, made orthogonal by Löwdin's method, and our own script averages over energy, so counts and shares are approximate.", "A shell's centre is the mean energy of the middle 80% of its filled states, over all its element's atoms, and its marks are the means around their 10% and 90% points. Its count includes its share of the bonds, so a formally empty shell has one too.", "Energies are from the valence-band top, and states are counted down to −12 eV, or −17 for C 2p, S 3p and Cl 3p. A shell may have gaps between its marks, so its centre is a mean and needn't be a level. Weight in a distant band can pull a mark far out, and the centre too.", "The shares of the highest filled and the lowest empty state are means over any states that are degenerate with them. Those within 0.3 eV can differ, since a flatter band nearby can outweigh that state.", "The rest of the states lies in shells that aren't named, such as most elements' outer s, or in no orbital, as between the atoms."], "caution": "The crystal's structure or ground state is in some doubt; see the notes after the results.", "values": {"filled_shells": {"C 2p": {"electrons_per_atom": 3.1, "centre_eV": null, "lower_mark_eV": null, "upper_mark_eV": -1.8}, "H 1s": {"electrons_per_atom": 0.7, "centre_eV": -6.43, "lower_mark_eV": -10.4, "upper_mark_eV": -3.7}, "S 3p": {"electrons_per_atom": 4.0, "centre_eV": -3.43, "lower_mark_eV": -8.4, "upper_mark_eV": -0.5}, "Cl 3p": {"electrons_per_atom": 5.1, "centre_eV": -4.01, "lower_mark_eV": -7.4, "upper_mark_eV": -2.3}}, "shares_within_0.3_eV_of_the_valence_band_top_percent": {"C 2p": 97, "S 3p": 1, "the rest": 2}, "shares_within_0.3_eV_of_the_conduction_band_bottom_percent": {"C 2p": 95, "the rest": 4}, "shares_of_the_highest_filled_state_percent": {"C 2p": 97, "S 3p": 1, "the rest": 2}, "shares_of_the_lowest_empty_state_percent": {"C 2p": 96, "the rest": 4}}, "structure": {"cell": {"a": 5.432, "b": 11.051, "c": 13.113, "alpha": 106.38, "beta": 93.94, "gamma": 100.42}, "sites": [["C", "2i", 0.014, 0.1378, 0.1126], ["C", "2i", 0.0724, 0.376, 0.5809], ["C", "2i", 0.0522, 0.3691, 0.1759], ["C", "2i", 0.0832, 0.7536, 0.8843], ["C", "2i", 0.0868, 0.3284, 0.4739], ["C", "2i", 0.1026, 0.7742, 0.5929], ["C", "2i", 0.1299, 0.6767, 0.3709], ["C", "2i", 0.1505, 0.6322, 0.2607], ["C", "2i", 0.216, 0.2058, 0.8641], ["C", "2i", 0.25, 0.1519, 0.1681], ["C", "2i", 0.2361, 0.1608, 0.7573], ["C", "2i", 0.2867, 0.3808, 0.2326], ["C", "2i", 0.3042, 0.8258, 0.5505], ["C", "2i", 0.3244, 0.7801, 0.4392], ["C", "2i", 0.3554, 0.6867, 0.2163], ["C", "2i", 0.3864, 0.2728, 0.2285], ["C", "2i", 0.3825, 0.6443, 0.1056], ["C", "2i", 0.4098, 0.3036, 0.9332], ["C", "2i", 0.449, 0.212, 0.7136], ["C", "2i", 0.4699, 0.1684, 0.6046], ["H", "2i", 0.0954, 0.9568, 0.9319], ["H", "2i", 0.0879, 0.8107, 0.6777], ["H", "2i", 0.0507, 0.168, 0.8961], ["H", "2i", 0.0881, 0.0859, 0.7036], ["H", "2i", 0.2168, 0.4552, 0.6313], ["H", "2i", 0.2444, 0.3696, 0.4394], ["H", "2i", 0.2656, 0.7651, 0.9291], ["H", "2i", 0.2362, 0.5689, 0.0519], ["H", "2i", 0.3202, 0.0934, 0.552], ["H", "2i", 0.3939, 0.4749, 0.2794], ["H", "2i", 0.3911, 0.3388, 1.0178], ["H", "2i", 0.4529, 0.9028, 0.6013], ["H", "2i", 0.431, 0.7172, 0.7278], ["S", "2i", 0.0841, 0.4972, 0.8235], ["Cl", "2i", 0.38, 0.0175, 0.1622]], "relaxed_in": "r²SCAN+rVV10", "starting_structure": "a measured one from the Crystallography Open Database"}, "ground_state": {"method": "r²SCAN+rVV10", "program": "our DFT code", "energy_above_hull_meV_per_atom": 169, "magnetic_order": "none"}, "notes_on_the_results": {"notes": ["Part of C 2p lies far down, among the s bands, which pull its lower mark down to −12.2 eV, and can pull its centre too, which comes out at −5.88 eV, so neither is given as a value.", "The remaining notes are on the crystal's structure and ground state.", "Its volume ends 7% smaller than in the measured structure from which it began. The calculation leaves out thermal and zero-point expansion.", "In our tests on crystals of molecules, so narrow a gap in r²SCAN+rVV10 was typically 25 to 40% narrower than HSE06's, which may itself be too narrow."]}, "run_times": {"this_property": ["Our DFT code, r²SCAN+rVV10 single point with density of states (70 atoms, 45 k-points, 330-point k-mesh for the density of states): 5.5 min on 16 vCPUs (Intel Xeon)."]}}